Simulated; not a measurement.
{"formula": "Pt5InTe", "space_group": "P4/mmm", "property": "relaxed structure and formation energy", "method": {"name": "r²SCAN", "program": "our DFT code", "known_error": "On alloys and other crystals with few anions or none in our tests, it missed measured formation enthalpies by 0.05 eV per atom and volumes by 1.5% on average. Its competing phases and elements may have used any of our builds. Put on one zero, their energies agreed within 0.13 meV per atom in nine of ten, but about one magnetic run in fifty ended in another state."}, "notes": ["A learned potential took the relaxation's first steps, and DFT finished it. No distortion of lower symmetry was looked for, except any that an order of spins or orbitals brings, so the crystal may be unstable against one.", "The values with spin–orbit coupling rest on a further run, with no atom moved. All the others leave it out. In our tests on six compounds, our DFT code and VASP differed by 0.01 eV per atom on average in the coupling's effect on the formation energy.", "The hull is built from a list of measured and predicted phases of these elements, in the same method. Most of those were relaxed by a learned potential and then loosely by DFT, which in a few left the potential's cell as it was.", "In our tests the cohesive energies of 22 transition metals missed by 0.4 eV per atom on average, and a compound carries its elements' errors in proportion.", "The states at the Fermi level are averaged over about 0.1 eV.", "A label such as Pt1 counts that element's sites, in the structure's order.", "The formation energy is relative to fcc Pt, tetragonal In and trigonal Te.", "Our list of phases has no other structure of this formula, so none was compared."], "structure": {"cell": {"a": 3.998, "c": 7.766}, "sites": [["Pt", "1a", 0, 0, 0], ["Pt", "4i", 0, 0.5, 0.2619], ["In", "1c", 0.5, 0.5, 0], ["Te", "1b", 0, 0, 0.5]], "relaxed_in": "r²SCAN", "before_relaxation": {"source": "a calculated one from the Alexandria database", "space_group": "P4/mmm", "cell": {"a": 4.031, "c": 7.834}, "sites": [["Pt", "1a", 0, 0, 0], ["Pt", "4i", 0, 0.5, 0.2621], ["In", "1c", 0.5, 0.5, 0], ["Te", "1b", 0, 0, 0.5]]}}, "values": {"formation_energy_eV_per_atom": -0.284, "energy_above_hull_meV_per_atom": 73, "cohesive_energy_eV_per_atom": 5.01, "band_gap_eV": 0.0, "states_at_fermi_level_per_eV_per_atom": 0.44, "unenhanced_sommerfeld_coefficient_mJ_per_K2_per_mol_of_atoms": 1.03, "density_g_per_cm3": 16.29, "volume_Å3_per_atom": 17.73, "magnetic_order": "none", "formation_energy_with_spin_orbit_eV_per_atom": -0.232, "band_gap_with_spin_orbit_eV": 0.0, "states_at_fermi_level_with_spin_orbit_per_eV_per_atom": 0.48, "dimensions_of_bonding": 3, "is_polar": false, "nearest_neighbours_Å": {"Pt–Te": 2.72, "Pt–In": 2.83}, "neighbours": {"Pt1": "4 In at 2.83 Å and 8 Pt at 2.85 Å [cuboctahedron]", "Pt2": "2 Te at 2.72 Å, 6 Pt (4 at 2.83 and 2 at 2.85 Å) and 2 In at 2.85 Å", "In": "12 Pt (4 at 2.83 and 8 at 2.85 Å) [cuboctahedron]", "Te": "8 Pt at 2.72 Å [distorted TePt₈ cube]"}, "shortest_distances_of_other_pairs_Å": {"In–In": 4.0}, "lowest_mixture_of_other_formulas": [{"formula": "Pt3In", "space_group": "Pm-3m", "share_of_atoms": 0.571, "formation_energy_eV_per_atom": -0.433, "structure_is_from": "the Materials Project"}, {"formula": "PtTe", "space_group": "R-3m", "share_of_atoms": 0.286, "formation_energy_eV_per_atom": -0.381, "structure_is_from": "the Materials Project"}, {"formula": "Pt", "share_of_atoms": 0.143}], "energy_above_that_mixture_meV_per_atom": 73}, "notes_on_the_results": {"notes": ["No lower state came from starting with parallel or opposed spins."]}, "run_times": {"relaxation_and_ground_state": ["The learned potential PET-MAD, first guess at the structure, which DFT may not use (7 atoms): 11 s on 4 vCPUs (Intel Xeon).", "Our DFT code, r²SCAN single point, 12 runs: from 5 s (7 atoms, 294 k-points, light settings) to 29 s (14 atoms, 196 k-points, spin-polarised, light settings) on 4 vCPUs (AMD EPYC), summing to 2.5 min.", "Our DFT code, r²SCAN single point (14 atoms, 192 k-points, spin-polarised, light settings): 13 s on 16 vCPUs (AMD EPYC).", "Our DFT code, r²SCAN relaxation (7 atoms, 294 k-points, 5 steps): 14 s on 4 vCPUs (AMD EPYC).", "Our DFT code, r²SCAN relaxation (7 atoms, 720 k-points, 6 steps): 13 s on 16 vCPUs (AMD EPYC).", "Our DFT code, r²SCAN single point with band energies (7 atoms, 384 k-points, bands at 178 k-points): 18 s on 4 vCPUs (AMD EPYC).", "Our DFT code, r²SCAN single point with density of states (7 atoms, 144 k-points, 1,152-point k-mesh for the density of states): 16 s on 4 vCPUs (AMD EPYC).", "Our DFT code, r²SCAN+SOC single point with density of states (7 atoms, 144 k-points, 1,152-point k-mesh for the density of states): 16 s on 16 vCPUs (AMD EPYC).", "Together these used 25 vCPU-minutes."]}}